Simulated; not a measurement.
{"material": "amorphous SiO₂/largely crystalline HfO₂ with an oxide layer of 75% Li and 25% Ga", "family": "dipole layers between amorphous silica and largely crystalline hafnia", "design": {"dopant": "Li", "codopant": "Ga", "share": 25}, "added_cations_1e14_per_cm2": {"Ga": 1.81, "Li": 5.44}, "method": "Learned potentials made this structure. NEP89 quenched the two films, and PET-MAD relaxed them, and then, with every mass set to 25 u, melted the middle of the stack at 5000 K, held it at 3200 K for 4.5 ps, cooled it to 1400 K in 9 ps and then to 100 K, and relaxed it. r²SCAN at 500 eV (PAW, Γ point, dipole correction) then relaxed it for up to 12 steps, towards 0.12 eV/Å. Atoms tagged 0 stayed where the potentials put them, and those tagged 2 moved as one body. The undoped stacks' and crystalline oxides' values were calculated beforehand in the DFT code, with the same PAW files. A threshold shift is the vacuum step of a blank, which is the same stack with a layer of HfO₂, less this stack's.", "check_against_measurements": "This method missed its check: for six elements, differences between mean shifts were 0.32 V off, where 0.25 was allowed and predicting no change gives 0.44. That supports a large change's direction, and not its size. The other quantities are unchecked. No measured shift was compared for Ga. No measured shift was compared for Li.", "limits": "There is no silicon channel, gate metal or fixed charge, and the layer was put at the interface by hand. The potentials have no explicit long-range electrostatics. PET-MAD's energies favour large dipoles more than r²SCAN's do, so it probably exaggerates differences between layers. The slab's free faces can set its gap. The melt's height is fixed by an assumed volume for each oxide, which the added thickness mostly repeats.", "note": "This is one small glass. Its step scatters from glass to glass by 0.6 to 1.2 V, depending on the layer, so only the mean of many is a prediction. A state's shares are as the DFT code divides it among the atoms, and another division would give other shares.", "zero_of_the_shifts": "The blank only adds HfO₂ to HfO₂, which should shift nothing, yet its vacuum step lies 0.26 ± 0.05 V from that of the stack with no layer, for an unknown cause. So the zero of these shifts is unsure by about that much, and those from the blank were mostly more negative than the measured ones.", "threshold_shift_of_all_cells_V": {"mean": -0.715, "standard_error": 0.075, "cells": 126, "mean_from_the_stack_with_no_layer": -0.449}, "r2SCAN": {"vacuum_step_hafnia_less_silica_eV": 0.445, "slab_gap_eV": 2.938, "highest_filled_state_shares": {"O": 0.96, "Si": 0.0, "Hf": 0.04, "Li": 0.0, "Ga": 0.0}, "lowest_empty_state_shares": {"O": 0.56, "Si": 0.42, "Hf": 0.0, "Li": 0.02, "Ga": 0.0}, "threshold_shift_V": -2.037, "largest_force_left_eV_per_angstrom": 0.092, "dopants": {"Ga": {"effective_coordination_number": 3.88, "oxygen_bond_angstrom": 1.846, "share_of_its_oxygens_on_Si": 0.5, "share_of_its_oxygens_on_Hf": 0.62}, "Li": {"effective_coordination_number": 2.84, "oxygen_bond_angstrom": 1.912, "share_of_its_oxygens_on_Si": 0.76, "share_of_its_oxygens_on_Hf": 0.53}}, "Si_O_Si_bridges": 39, "oxygens_on_one_Si": 17, "O_O_bonds": 0}, "structure_from_the_learned_potentials": {"cell_angstrom": [10.5, 10.5, 28.0], "elements": "O O O Si O O Si O O Si Si Si O O Si Si O Si O Si O Si Si Si O O Si O Si O O O Si Si O O Si O O Si O O Si O O O O O O O O O O Si O Si Si O O Si O O O O O O O O Si O O O O O O O Hf Hf Hf Hf Hf Hf O Hf O Hf O O O O Hf O Hf O O O Hf O O Hf O O O O O O Hf Hf O O O O Hf Hf O O O O O O O O O O Hf O O O O O Hf Hf Hf Hf O Hf O Hf O O O O O Hf Li Li Li O Ga Li Li O O O O O Ga Li", "tags": "10010000100000111011110111110010001010000100001011110011000110000111010121122221211111121222112222112211111121212121211121222121221122221212122111111111111111", "positions_angstrom": [[0.953, 0.558, 12.7], [1.394, 6.51, 7.635], [8.62, 4.161, 5.378], [0.273, 7.149, 11.416], [8.257, 10.079, 8.917], [5.277, 7.773, 5.849], [3.845, 8.242, 6.417], [9.301, 0.424, 6.816], [1.219, 6.046, 12.163], [4.896, 7.31, 9.128], [1.675, 0.043, 9.003], [8.517, 4.153, 8.506], [9.757, 8.275, 7.549], [2.667, 0.768, 7.966], [7.941, 10.065, 10.544], [5.704, 1.615, 11.077], [5.58, 1.958, 12.604], [6.628, 7.547, 6.703], [4.559, 7.096, 10.586], [1.86, 9.827, 11.964], [4.281, 1.786, 10.248], [8.899, 8.595, 14.886], [4.367, 3.67, 6.42], [4.21, 7.014, 15.504], [9.033, 0.268, 11.573], [9.346, 6.833, 12.093], [7.898, 7.525, 12.241], [0.73, 8.654, 11.75], [2.022, 5.938, 6.252], [6.277, 7.185, 8.27], [7.754, 8.529, 10.981], [3.202, 4.806, 6.286], [3.911, 0.792, 6.956], [8.727, 9.536, 7.467], [6.43, 2.638, 9.945], [3.847, 7.892, 8.021], [9.844, 0.477, 13.008], [3.892, 2.138, 5.998], [4.679, 3.568, 8.01], [0.535, 7.675, 8.355], [0.061, 2.708, 6.546], [6.766, 6.402, 12.233], [7.195, 4.681, 6.048], [7.486, 8.92, 6.635], [1.434, 8.998, 8.599], [0.747, 5.16, 5.536], [9.668, 9.865, 14.18], [3.81, 9.864, 6.175], [0.169, 7.036, 9.802], [6.492, 0.224, 10.85], [2.798, 6.184, 15.414], [3.687, 1.887, 14.495], [7.202, 4.192, 7.586], [10.064, 4.243, 6.197], [6.332, 1.802, 15.135], [0.822, 4.709, 13.006], [5.148, 2.332, 8.938], [7.341, 6.294, 5.987], [0.371, 0.977, 8.802], [5.235, 2.37, 14.136], [2.156, 0.032, 10.516], [2.702, 7.331, 5.663], [9.688, 4.899, 7.648], [8.979, 2.593, 8.622], [5.714, 4.137, 5.57], [2.163, 3.954, 13.478], [10.296, 4.79, 14.36], [8.464, 4.674, 9.978], [9.943, 1.676, 7.67], [10.387, 3.708, 12.122], [5.21, 1.019, 7.951], [5.246, 5.86, 16.131], [9.924, 0.831, 22.622], [8.207, 9.134, 16.244], [9.761, 9.77, 18.999], [1.175, 3.224, 20.606], [2.928, 4.642, 21.088], [1.175, 1.979, 22.194], [8.181, 7.224, 22.198], [9.735, 5.78, 16.245], [6.427, 4.643, 21.087], [8.565, 2.732, 18.436], [4.978, 4.016, 14.116], [6.917, 5.828, 17.391], [0.872, 5.549, 17.438], [1.072, 10.443, 18.328], [7.732, 5.956, 15.42], [8.187, 8.473, 20.615], [7.468, 4.105, 13.18], [1.177, 5.752, 20.807], [9.928, 9.888, 21.1], [1.179, 8.474, 20.614], [1.258, 3.496, 18.321], [9.971, 4.2, 19.088], [9.931, 8.52, 22.577], [2.926, 8.522, 22.57], [8.176, 1.977, 22.192], [2.925, 3.274, 22.563], [4.005, 8.378, 16.306], [6.344, 5.589, 14.072], [9.926, 3.273, 22.568], [4.676, 0.504, 20.804], [8.735, 6.834, 17.774], [4.815, 0.273, 17.049], [6.464, 9.823, 18.957], [2.912, 4.565, 18.994], [4.632, 8.871, 18.274], [3.142, 4.246, 15.244], [4.678, 5.756, 20.799], [8.255, 1.138, 17.178], [6.424, 3.273, 22.558], [2.854, 2.011, 18.406], [2.925, 9.89, 21.097], [3.223, 1.393, 16.493], [2.931, 6.079, 22.616], [6.145, 4.767, 18.902], [8.179, 0.5, 20.808], [6.394, 2.309, 18.394], [1.029, 8.461, 17.663], [2.919, 9.877, 19.007], [2.926, 0.834, 22.619], [6.292, 7.608, 17.984], [1.174, 0.502, 20.809], [4.674, 3.23, 20.604], [6.426, 9.891, 21.096], [8.424, 4.19, 17.05], [6.428, 6.08, 22.615], [1.668, 0.194, 16.431], [8.182, 3.224, 20.606], [8.179, 5.753, 20.804], [8.086, 8.789, 18.256], [4.663, 3.348, 18.564], [4.675, 1.98, 22.188], [4.68, 7.226, 22.194], [9.927, 6.078, 22.62], [9.928, 4.639, 21.092], [0.031, 1.824, 18.287], [1.178, 7.225, 22.199], [4.868, 7.077, 14.016], [6.429, 8.522, 22.568], [3.438, 7.231, 18.607], [4.678, 8.478, 20.612], [6.424, 0.833, 22.617], [1.596, 6.976, 18.741], [4.218, 7.925, 12.429], [7.335, 4.797, 11.35], [2.21, 1.999, 13.235], [4.373, 3.268, 16.608], [9.089, 3.516, 13.498], [1.972, 8.74, 16.017], [9.156, 0.815, 15.629], [3.124, 9.379, 12.741], [10.01, 7.478, 15.226], [7.812, 8.223, 13.71], [9.362, 1.766, 13.862], [1.801, 3.197, 16.294], [6.448, 1.174, 16.892], [9.672, 3.33, 10.51]]}, "structure_after_r2SCAN": {"cell_angstrom": [10.5, 10.5, 28.0], "elements": "O O O Si O O Si O O Si Si Si O O Si Si O Si O Si O Si Si Si O O Si O Si O O O Si Si O O Si O O Si O O Si O O O O O O O O O O Si O Si Si O O Si O O O O O O O O Si O O O O O O O Hf Hf Hf Hf Hf Hf O Hf O Hf O O O O Hf O Hf O O O Hf O O Hf O O O O O O Hf Hf O O O O Hf Hf O O O O O O O O O O Hf O O O O O Hf Hf Hf Hf O Hf O Hf O O O O O Hf Li Li Li O Ga Li Li O O O O O Ga Li", "tags": "10010000100000111011110111110010001010000100001011110011000110000111010121122221211111121222112222112211111121212121211121222121221122221212122111111111111111", "positions_angstrom": [[0.88, 0.496, 12.632], [1.394, 6.51, 7.635], [8.62, 4.161, 5.378], [0.235, 7.082, 11.378], [8.257, 10.079, 8.917], [5.277, 7.773, 5.849], [3.845, 8.242, 6.417], [9.301, 0.424, 6.816], [1.162, 5.946, 12.082], [4.896, 7.31, 9.128], [1.675, 0.043, 9.003], [8.517, 4.153, 8.506], [9.757, 8.275, 7.549], [2.667, 0.768, 7.966], [7.88, 9.985, 10.511], [5.683, 1.521, 11.036], [5.623, 1.799, 12.563], [6.628, 7.547, 6.703], [4.522, 7.093, 10.573], [1.814, 9.773, 11.941], [4.261, 1.793, 10.227], [8.801, 8.474, 14.747], [4.367, 3.67, 6.42], [4.107, 6.909, 15.301], [8.953, 0.209, 11.52], [9.302, 6.781, 12.03], [7.828, 7.418, 12.127], [0.714, 8.587, 11.686], [2.022, 5.938, 6.252], [6.277, 7.185, 8.27], [7.708, 8.434, 10.87], [3.202, 4.806, 6.286], [3.911, 0.792, 6.956], [8.727, 9.536, 7.467], [6.44, 2.574, 9.938], [3.847, 7.892, 8.021], [9.777, 0.399, 12.946], [3.892, 2.138, 5.998], [4.679, 3.568, 8.01], [0.535, 7.675, 8.355], [0.061, 2.708, 6.546], [6.716, 6.283, 12.078], [7.195, 4.681, 6.048], [7.486, 8.92, 6.635], [1.434, 8.998, 8.599], [0.747, 5.16, 5.536], [9.601, 9.736, 14.051], [3.81, 9.864, 6.175], [0.139, 6.998, 9.762], [6.402, 0.109, 10.738], [2.692, 6.094, 15.179], [3.637, 1.748, 14.331], [7.202, 4.192, 7.586], [10.064, 4.243, 6.197], [6.281, 1.684, 15.069], [0.775, 4.595, 12.914], [5.148, 2.332, 8.938], [7.341, 6.294, 5.987], [0.371, 0.977, 8.802], [5.191, 2.245, 14.066], [2.16, 0.011, 10.511], [2.702, 7.331, 5.663], [9.688, 4.899, 7.648], [8.979, 2.593, 8.622], [5.714, 4.137, 5.57], [2.129, 3.85, 13.344], [10.245, 4.675, 14.256], [8.456, 4.658, 9.974], [9.943, 1.676, 7.67], [10.346, 3.583, 12.039], [5.21, 1.019, 7.951], [5.113, 5.723, 15.939], [9.826, 0.699, 22.426], [8.111, 9.032, 16.088], [9.669, 9.635, 18.808], [1.077, 3.092, 20.41], [2.83, 4.51, 20.891], [1.077, 1.847, 21.997], [8.083, 7.092, 22.001], [9.634, 5.67, 16.131], [6.329, 4.511, 20.89], [8.472, 2.619, 18.266], [4.921, 3.882, 13.964], [6.794, 5.717, 17.208], [0.803, 5.424, 17.254], [0.974, 10.311, 18.135], [7.632, 5.853, 15.252], [8.088, 8.341, 20.418], [7.416, 3.989, 13.042], [1.079, 5.62, 20.61], [9.83, 9.756, 20.904], [1.081, 8.342, 20.417], [1.17, 3.371, 18.128], [9.878, 4.093, 18.878], [9.833, 8.388, 22.38], [2.828, 8.39, 22.374], [8.078, 1.845, 21.996], [2.827, 3.142, 22.366], [3.91, 8.264, 16.116], [6.262, 5.469, 13.914], [9.828, 3.141, 22.371], [4.578, 0.372, 20.607], [8.624, 6.715, 17.612], [4.706, 0.138, 16.879], [6.368, 9.713, 18.76], [2.824, 4.434, 18.801], [4.529, 8.746, 18.079], [3.098, 4.156, 15.115], [4.58, 5.624, 20.602], [8.165, 0.996, 17.069], [6.326, 3.141, 22.361], [2.77, 1.882, 18.21], [2.827, 9.758, 20.9], [3.122, 1.254, 16.304], [2.833, 5.947, 22.419], [6.041, 4.647, 18.701], [8.081, 0.368, 20.611], [6.296, 2.174, 18.27], [0.927, 8.322, 17.466], [2.818, 9.749, 18.808], [2.828, 0.702, 22.422], [6.19, 7.498, 17.782], [1.076, 0.37, 20.612], [4.576, 3.098, 20.407], [6.328, 9.759, 20.899], [8.31, 4.071, 16.865], [6.33, 5.948, 22.418], [1.563, 0.069, 16.239], [8.084, 3.092, 20.409], [8.081, 5.621, 20.607], [7.989, 8.664, 18.104], [4.563, 3.209, 18.384], [4.577, 1.847, 21.991], [4.582, 7.094, 21.997], [9.829, 5.946, 22.423], [9.83, 4.507, 20.895], [-0.057, 1.707, 18.09], [1.08, 7.093, 22.002], [4.804, 6.971, 13.833], [6.331, 8.39, 22.371], [3.339, 7.098, 18.407], [4.58, 8.346, 20.415], [6.326, 0.701, 22.42], [1.504, 6.858, 18.561], [4.203, 7.942, 12.356], [7.226, 4.663, 11.255], [2.18, 1.929, 13.09], [4.312, 3.127, 16.424], [9.03, 3.421, 13.424], [1.845, 8.632, 15.819], [8.976, 0.651, 15.495], [3.066, 9.341, 12.742], [9.898, 7.346, 15.066], [7.699, 8.138, 13.576], [9.272, 1.668, 13.8], [1.745, 3.069, 16.105], [6.354, 0.999, 16.812], [9.576, 3.21, 10.487]]}, "run_times": ["melt and quench of 2 cells with the learned potential PET-MAD, 64 runs (158 atoms): 2,067 to 6,569 s each on 4 vCPUs (AMD EPYC, Intel Xeon).", "r²SCAN relaxation, 126 runs (158 atoms): 96 to 869 s each on 16 vCPUs (AMD EPYC, Intel Xeon).", "HSE06 single point, 4 runs (158 atoms): 362 to 880 s each on 16 vCPUs (AMD EPYC, Intel Xeon)."]}